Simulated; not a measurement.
{"formula": "ZnGeO3", "space_group": "R3c", "property": "self-trapping of a carrier as a small polaron", "of": {"carrier": "electron"}, "method": {"name": "r²SCAN supercell at one k-point, searched from several distortions in PBEsol, with the carrier's self-interaction avoided by taking its energy from an orbital of the distorted, neutral cell and its forces from a run with a twentieth of it", "program": "VASP 6.6.1, with our DFT code for the permittivities", "known_error": "In 34 cases in oxides and halides, of which only three were free holes, it agreed with measurement on whether a carrier traps itself."}, "notes": ["A starting distortion around a single atom was calculated for Ge, and for no other element.", "The remaining notes are on the crystal's structure and ground state.", "The gap of an oxide of Zn, Cd, In or tetravalent Sn in r²SCAN is often half the real one."], "values": {"trapping_energy_eV": 0.0}, "structure": {"cell": {"a": 5.016, "c": 13.051}, "sites": [["Zn", "6a", 0, 0, 0], ["Ge", "6a", 0, 0, 0.2238], ["O", "18b", 0.0542, 0.345, 0.2967]], "relaxed_in": "r²SCAN", "starting_structure": "a calculated one from the Open Quantum Materials Database"}, "ground_state": {"method": "r²SCAN", "program": "our DFT code", "energy_above_hull_meV_per_atom": 81, "magnetic_order": "none"}, "notes_on_the_results": {"notes": ["The supercell has 80 atoms, and its images lie 10.0 Å apart. In that cell, at one mean-value k-point, away from Γ, VASP relaxed two starting distortions with PBEsol, in which none bound the electron, and then the likeliest of them with r²SCAN. In r²SCAN, at that k-point, the undistorted cell's lowest empty orbital is 49% on O, 41% on Ge and 10% on Zn, counting only what lies within spheres about the atoms, which would miss much of it if it is s-like.", "No self-trapped electron was found. From the likeliest starting structure it spread too far to count as localised in both functionals, even when the forces that it exerts on the atoms were artificially increased. So the trapping energy is given as 0. A large polaron, wider than the cell, isn't ruled out.", "The remaining notes are on the crystal's structure and ground state.", "Another structure of this formula, one from the Materials Project in space group R-3, lies 65 meV per atom below the crystal."]}, "run_times": {"this_property": ["Our DFT code, r²SCAN single point (10 atoms, 98 k-points): 5 s on 4 vCPUs (Intel Xeon 6975P-C).", "Our DFT code, r²SCAN DFPT Γ-point phonons, permittivity and Born charges with their ground state (10 atoms, 162 k-points, further k-points of its own for the field's response): 2.2 min on 4 vCPUs (AMD EPYC 7R43).", "pydefect, finite-size charge corrections: 2 s on 4 vCPUs (Intel Xeon)."]}}